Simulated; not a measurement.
{"property": "XPS core-level shifts at a defect", "host": "hafnon, HfSiO₄", "formula": "HfSiO4", "space_group": "I4_1/amd", "defect": "Y on a site of Hf next to an interstitial H", "symbol": "Y_Hf–H_i(0)", "charge": 0, "series": ["Core-level shifts of Y in hafnon, HfSiO₄", "Core-level shifts of the host's atoms around a guest on a site of Hf next to an interstitial H in hafnon, HfSiO₄"], "method": "Every value is calculated by DFT, and not measured, in the plane-wave PAW program VASP 6.6.1. The cell has 180 sites, on a lattice from r²SCAN in our DFT code, with one mean-value k-point, a cutoff of 410 eV and the PAW files H, Hf_sv_GW, O, Si_GW and Y_sv. The start is the lowest state of this charge in an earlier search of many sites, shapes and spins, in r²SCAN and HSE06. Its relaxation is in the meta-GGA r²SCAN, as a closed shell. That state's bonds, charges and core levels are used to choose at most three atoms, within 5.5 Å of the defect. On that structure, r²SCAN, the screened hybrid HSE06 and the GGA PBEsol give each one's binding energy as the difference of two total energies (ΔSCF), without and with a whole core hole. Its electron leaves the cell, the valence electrons relax, and the atoms and the other core electrons are held. The hole has no spin, and there is no spin–orbit coupling. Such an energy holds a constant of the PAW file, so only its shift is given, from a reference in the same supercell. Our own code aligns each cell with the perfect one by its far atoms' core levels, and takes out the potential of a charged defect's images, as Kumagai and Oba's point charges (Phys. Rev. B 89, 195205) in the crystal's calculated static permittivity. Bader charges are from critic2, with the smooth valence density summed in the whole density's basins, so they can differ from all-electron ones. The warm-ups start from neutral atoms' density, which in a charged cell draws a harmless warning from VASP's mixer (BRMIX).", "definitions": "A positive shift is to a higher binding energy. It's that between two peaks of one sample, with one Fermi level, in the limit of few defects. A defect that moves the Fermi level also moves all the peaks together, which isn't counted. A charged defect's own potential is counted, with no screening by free carriers or by a nearby defect of the other sign. The initial-state part is from the Kohn–Sham core level in the ground state, and the screening part is the rest, which is negative where the electrons screen the hole better than at the reference. The final state is the one that an SCF with a closed shell reached, and there are no satellites, widths or intensities. Few atoms lie beside a dilute defect, so a shift doesn't show that its peak could be seen. A small v is a vacancy.", "lab_check": "This method missed its lab check, whose mark was a mean miss of 25%. On 36 shifts of a host's atom with one or two known bonds changed, r²SCAN's mean miss was 0.63 eV, or 56% of the measured shifts' mean size (59% in HSE06 and 52% in PBEsol). Of the 34 that were measured at 0.3 eV or more, it gave 33 the right sign and 1 almost no shift, but it gave the smaller shift of Si–H in silicon the wrong sign. All are lines of O, C, Si, Ge or As, so no metal's line was checked, and none was measured at a lone defect in a bulk crystal. They are of the same bond at a surface, at an interface or in a film, where its strain, screening and charge differ. Our shift was too large in 13 of the 14 where our defect was charged (mostly O–H), and too small in 15 of the 22 where it was neutral. On 6 shifts between two forms of a guest, mostly in heavily doped or implanted samples, r²SCAN's mean miss was 2.55 eV (89%), with every sign right. Most of that miss is from two shifts in SiO₂ between forms of opposite charge, which it made about 2.5 times too large.", "known_error": "In our tests in r²SCAN, a cell about twice as large moved 35 shifts at 16 charged defects by a mean 0.02 eV (1.5% of their mean size) and at most 0.08, and 12 shifts at 6 neutral ones by a mean 0.04 eV (6%) and at most 0.15, at a deep defect in silicon. A cutoff of 600 eV with harder PAW files for the light elements moved 20 shifts by a mean 0.01 eV (0.7%). Like atoms' core levels in the perfect cells differ by up to 0.04 eV, and mostly by under 0.01, so a shift of under 0.1 eV means little. Searching 61 defects again, with three times the random moves, found a lower state at 7 of their 183 stable charges (4%).", "notes": ["H has no core level.", "In our tests on a few gas molecules, the frozen core of this PAW file for Si made Si 2p shifts about 10% larger than all-electron ΔSCF's in PySCF with bonds to F or Cl, and about 20% with bonds to O."], "lines": [{"line": "Y 3d", "atom": "Y2", "which": "the defect's own Y", "neighbours_in_r²SCAN": "8 O at 2.15 to 2.40 Å and 1 H at 2.53 Å", "Bader_charge_in_r²SCAN_e": 2.28, "against": "the line of Y_Hf(-1) in the same crystal", "shift_eV": {"r²SCAN": 0.52, "HSE06": 0.53, "PBEsol": 0.49}, "agreement_between_methods": "The three methods agree on the sign. They span 0.04 eV, or 8% of their mean size.", "parts_in_r²SCAN_eV": {"initial_state": 0.54, "screening": -0.02}, "alignment_and_images_included_in_r²SCAN_eV": 0.29, "reference_sites_in_r²SCAN": [{"neighbours": "8 O at 2.22 to 2.38 Å", "Bader_charge_e": 2.29}]}, {"line": "O 1s", "atom": "O3", "which": "an O that is bonded to H, and is on or near a site of its own, 1.0 Å from the nearest part of the defect", "neighbours_in_r²SCAN": "1 H at 0.99 Å, 1 Si at 1.69 Å, 1 Y at 2.35 Å and 1 Hf at 2.42 Å", "Bader_charge_in_r²SCAN_e": -1.49, "against": "the line of O in the perfect crystal", "shift_eV": {"r²SCAN": 2.4, "HSE06": 2.42, "PBEsol": 2.23}, "agreement_between_methods": "The three methods agree on the sign. They span 0.19 eV, or 8% of their mean size.", "parts_in_r²SCAN_eV": {"initial_state": 1.84, "screening": 0.56}, "alignment_and_images_included_in_r²SCAN_eV": -0.02, "reference_sites_in_r²SCAN": [{"neighbours": "1 Si at 1.62 Å and 2 Hf at 2.12 to 2.26 Å", "Bader_charge_e": -1.48}]}, {"line": "Si 2p", "atom": "Si6", "which": "of the Si at and around the defect, the one with the largest initial-state shift, which is on or near a site of its own, 2.2 Å from the nearest part of the defect", "neighbours_in_r²SCAN": "4 O at 1.60 to 1.69 Å", "Bader_charge_in_r²SCAN_e": 3.18, "against": "the line of Si in the perfect crystal", "shift_eV": {"r²SCAN": 0.57, "HSE06": 0.58, "PBEsol": 0.53}, "agreement_between_methods": "The three methods agree on the sign. They span 0.05 eV, or 9% of their mean size.", "parts_in_r²SCAN_eV": {"initial_state": 0.51, "screening": 0.06}, "alignment_and_images_included_in_r²SCAN_eV": -0.02, "reference_sites_in_r²SCAN": [{"neighbours": "4 O at 1.62 Å", "Bader_charge_e": 3.19}]}], "structure_in_r²SCAN": {"shape": "One H lies between the sites, with 1 O at 0.99 Å. One Y lies on an 8-fold site of Hf, with 8 O at 2.15 to 2.40 Å and 1 H at 2.53 Å. Those two atoms are 2.53 Å apart.", "largest_force_eV_per_Å": 0.02, "triplet_above_the_closed_shell_at_this_structure_and_k_point_eV": 6.09, "nearest_and_most_shifted_atoms": {"columns": "atom, x, y and z (Å from the defect's middle), Bader charge (e), and initial-state shift (eV; Hf 4f, O 1s, Si 2p and Y 3d) from its own site in the perfect crystal, or for one of the defect's own atoms from its reference", "rows": ["H1 -1.033 0.660 0.318 +0.68 –", "Y2 1.033 -0.660 -0.317 +2.28 +0.54", "O3 -1.233 -0.307 0.216 -1.49 +1.84", "O4 -1.176 2.539 0.751 -1.50 +0.31", "O5 3.149 -0.620 0.073 -1.50 -0.39", "Si6 -2.533 -0.601 1.250 +3.18 +0.51", "O7 0.900 -2.813 -0.699 -1.50 -0.43", "O8 0.894 1.540 -0.700 -1.51 -0.41", "O9 2.191 -0.631 -2.327 -1.50 -0.32", "O10 -2.415 1.458 -1.405 -1.48 +0.19", "O11 0.908 -1.880 1.690 -1.51 -0.32", "O12 0.929 0.641 1.689 -1.51 -0.32", "O13 -0.348 -0.618 -2.278 -1.50 -0.23", "O14 -2.499 0.605 2.309 -1.49 +0.22", "Si15 -2.404 2.677 -0.321 +3.18 +0.17", "Hf16 -2.406 -0.606 -1.881 +2.73 +0.20"]}, "references": {"Y_Hf(-1)": "One Y lies on an 8-fold site of Hf, with 8 O at 2.22 to 2.38 Å."}, "primitive_cell_Å": ["3.2906 3.2906 2.9854", "-3.2906 -3.2906 2.9854", "3.2906 -3.2906 -2.9854"], "supercell_matrix": [[3, 1, 1], [-1, 0, 2], [-2, -3, -2]], "nearest_image_Å": 13.7}, "run_times": ["r²SCAN relaxation in VASP, with core levels and a triplet's single point, 2 runs (180 to 181 atoms): 1,445 to 1,592 s each on 16 vCPUs (AMD EPYC).", "r²SCAN relaxation of the perfect cell in VASP, with core levels (180 atoms): 632 s on 16 vCPUs (AMD EPYC).", "r²SCAN single point in VASP, and its Bader charges in critic2, 3 runs (180 to 181 atoms): 389 to 534 s each on 16 vCPUs (AMD EPYC, Intel Xeon).", "r²SCAN single points without a core hole and with each, in VASP, from a semilocal warm-up, 4 runs (180 to 181 atoms): 957 to 2,192 s each on 16 vCPUs (AMD EPYC, Intel Xeon).", "HSE06 single point without a core hole, in VASP, from a semilocal warm-up, 3 runs (180 to 181 atoms): 2,550 to 2,858 s each on 16 vCPUs (AMD EPYC).", "HSE06 single point with a core hole, in VASP, from a semilocal warm-up, 6 runs (180 to 181 atoms): 1,711 to 2,937 s each on 16 vCPUs (AMD EPYC, Intel Xeon).", "PBEsol single points without a core hole and with each, in VASP, from a semilocal warm-up, 4 runs (180 to 181 atoms): 499 to 1,410 s each on 16 vCPUs (AMD EPYC).", "PBEsol single point without a core hole, in VASP, from a semilocal warm-up (180 atoms): 259 s on 16 vCPUs (AMD EPYC)."]}